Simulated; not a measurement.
{"formula": "Rb3La2PrTe6", "space_group": "C2/m", "property": "effective masses", "method": {"name": "r²SCAN+rVV10 without spin–orbit coupling or phonons, as the bare bands' conductivity masses, averaged over each edge's carriers at 300 K", "program": "Our DFT code and BoltzTraP2 26.3.1", "known_error": "We have no test with 4f electrons in the core, and in our tests against HSE06 with spin–orbit coupling, r²SCAN's mean masses were 8% off for the electrons of 12 semiconductors and 13% off for the holes of nine, which were mostly too light."}, "notes": ["A carrier's mass is the harmonic mean over directions.", "The distance to the next band is the least at one k-point, among the states within 0.1 eV of the edge.", "Spin–orbit coupling on its heavy atoms can change the masses markedly.", "Real 4f levels, which are left out, can lie within the gap, and then take the place of a band edge.", "Spin–orbit coupling splits a degenerate valence top, and can make the holes' density-of-states mass lighter.", "Coordinates of k are in the reciprocal axes of the conventional cell.", "The remaining notes are on the crystal's structure and ground state.", "Pr is calculated as trivalent, with its 4f electrons held in the core, so their moment and levels are left out. Its PAW file is pslibrary's, regenerated with an added f projector that was set by agreement with VASP.", "The ground state leaves out spin–orbit coupling, which may narrow its gap.", "The gap in r²SCAN+rVV10 is typically 20 to 30% too narrow, by our tests."], "values": {"electron_mass_mₑ": 0.56, "electron_masses_by_direction_mₑ": {"along b": 0.51, "along a": 0.52, "normal to the ab plane": 0.7}, "electron_density_of_states_mass_mₑ": 1.4, "effective_density_of_conduction_states_at_300_K_per_cm3": 4.2e+19, "conduction_bottom_at": "zone-boundary point k = (0, 1, 0)", "distance_to_the_next_conduction_band_eV": 0.17, "hole_mass_mₑ": 0.72, "hole_masses_by_direction_mₑ": {"along b": 0.53, "along a": 0.53, "normal to the ab plane": 2.5}, "hole_density_of_states_mass_mₑ": 1.4, "effective_density_of_valence_states_at_300_K_per_cm3": 3.9e+19, "valence_top_at": "Γ", "distance_to_the_next_valence_band_eV": 0.0}, "structure": {"cell": {"a": 8.119, "b": 14.063, "c": 8.852, "beta": 107.8}, "sites": [["Rb", "2a", 0, 0, 0], ["Rb", "4g", 0, 0.3329, 0], ["La", "4h", 0, 0.1666, 0.5], ["Pr", "2d", 0, 0.5, 0.5], ["Te", "4i", 0.239, 0, 0.7101], ["Te", "8j", 0.2355, 0.3344, 0.7099]], "relaxed_in": "r²SCAN+rVV10", "starting_structure": "a calculated one from the Alexandria database"}, "ground_state": {"method": "r²SCAN+rVV10", "program": "our DFT code", "energy_above_hull_meV_per_atom": 0, "magnetic_order_without_4f_moments": "none"}, "notes_on_the_results": {"notes": ["Two bands meet at the valence top, to within 5 meV."]}, "run_times": {"this_property": ["Our DFT code, r²SCAN+rVV10 single point with band energies, 6 runs (12 atoms, 3×3×3 k-mesh): from 12 s (bands at 38 k-points) to 52 s (bands at 320 k-points) on 16 vCPUs (Intel Xeon), summing to 3.6 min.", "BoltzTraP2, band interpolation and Boltzmann transport (12 atoms, 6 bands, 783 irreducible k-points): 16 s on 4 vCPUs (Intel Xeon).", "Together these used 59 vCPU-minutes."]}}